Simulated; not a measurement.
{"formula": "LiBaPO4", "space_group": "P31c", "property": "piezoelectric response", "method": {"name": "r²SCAN, from the Berry phases and stresses of strained cells, the Born charges and the vibrations at Γ, at 0 K", "program": "dft", "known_error": "In our tests of r²SCAN on three crystals like wurtzite, d₃₃ was 2 to 20% from the measured one, and a soft crystal's coefficients, or those whose electrons' and atoms' parts largely cancel, can be much further off."}, "notes": ["The coefficients are the independent ones of one domain, in Voigt's notation, with x along a and y in the plane of a and b. e is for a held strain, and d for a free crystal. Both change sign in the inverted crystal.", "The remaining notes are on the crystal's structure and ground state.", "The gap in r²SCAN is typically 20 to 30% too narrow, by our tests."], "caution": "Some of these results are doubtful; see the notes after them.", "values": {"largest_longitudinal_e_C_per_m2": null, "largest_longitudinal_d_pC_per_N": null, "largest_shear_d_pC_per_N": null, "size_of_hydrostatic_d_pC_per_N": null, "largest_longitudinal_g_mV_m_per_N": null, "largest_thickness_coupling_k2_percent": null, "largest_shear_thickness_coupling_k2_percent": null, "largest_clamped_film_e31f_C_per_m2": null, "largest_harvesting_figure_GPa": null, "e_C_per_m2": null, "d_pC_per_N": null}, "structure": {"cell": {"a": 5.116, "c": 8.692}, "sites": [["Li", "2b", "1/3", "2/3", 0], ["Ba", "2a", 0, 0, 0.1923], ["P", "2b", "1/3", "2/3", 0.3956], ["O", "2b", "1/3", "2/3", 0.2175], ["O", "6c", 0.0519, 0.3757, 0.4505]], "relaxed_in": "r²SCAN", "starting_structure": "a calculated one from the Open Quantum Materials Database"}, "ground_state": {"method": "r²SCAN", "program": "dft", "energy_above_hull_meV_per_atom": 7, "magnetic_order": "none"}, "notes_on_the_results": {"notes": ["The numbers that follow are only as calculated, and are too unsure to count as results. A small error in the forces would change the coefficients e by more than a quarter, mostly through the vibration at 48 cm⁻¹. That vibration's kinetic energy is 72% O and 28% Ba.", "Piezoelectric stress coefficients, with x along a and y in the plane of a and b: e₁₁ = −0.10, e₁₅ = −0.22, e₃₁ = −0.17 and e₃₃ = 0.15 C/m². Strain coefficients, for a free crystal, as calculated but too unsure to count: d₁₁ = −14.2, d₁₅ = −14.7, d₃₁ = −1.6 and d₃₃ = 1.9 pC/N.", "Elastic constants, with the atoms free and no field: C₁₁ = 91.9, C₁₂ = 71.0, C₁₃ = 46.6, C₃₃ = 156, C₄₄ = 40.7 and C₁₅ = −13.4 GPa.", "The longitudinal e is largest in size along (x, y, z) = (0.89, 0.00, 0.46), at −0.27 C/m². Of that, −0.26 comes from the electrons with the atoms held, and −0.01 from the atoms' shifts.", "The coupling k² of a plate's longitudinal thickness vibration is too unsure to count as a result, since a strain or a vibration is so soft that a small error in its stiffness would change it by more than a quarter. A shear thickness vibration's k² is too unsure to count as a result, since a small error in the forces would change it by more than a quarter.", "A clamped film's transverse coefficient e₃₁,f is too unsure to count as a result, since a small error in the forces would change it by more than a quarter.", "The strain coefficients d are too unsure to count one by one, since together they would change by more than a quarter with C₁₁, C₂₂, … C₆₆ each 1 GPa stiffer and the vibrations stiffer by their likely error. Most of that change comes from the vibrations, the lowest of which is at 48 cm⁻¹. So stiffened, the largest longitudinal d would be 4.0 pC/N, a plate's largest voltage coefficient g would be 54.3 mV m/N and the largest shear coefficient would be 7.0 pC/N. The hydrostatic coefficient, which is the polarisation that an equal pressure on all sides gives, is less sensitive, and is 1.2 pC/N in size. For a field along the polar axis, in whichever sense gives the larger result, the least of the three principal strain coefficients is −1.6 pC/N.", "Those oversensitive figures came out as follows: the longitudinal k² 1.1%, the shear k² 6.5%, e₃₁,f 0.49 C/m², e₃₁,f²/ε 3.0 GPa, the largest longitudinal d 16.7 pC/N, a plate's largest g 206.7 mV m/N and the largest shear coefficient 31.9 pC/N.", "The remaining notes are on the crystal's structure and ground state.", "The crystal's relaxation began in space group Cc with 14 atoms in the primitive cell, and ended within 0.03 Å of the higher symmetry of space group P31c."]}, "run_times": {"this_property": ["r²SCAN DFPT Γ-point phonons, permittivity and Born charges with their ground state (14 atoms, 48 k-points, further k-points of its own for the field's response): 42 s on 16 vCPUs (AMD EPYC).", "r²SCAN single point with Berry-phase polarisation, 9 runs (14 atoms, 75 k-points): 11 to 16 s each on 4 vCPUs (AMD EPYC), summing to 1.9 min.", "Together these used 19 vCPU-minutes."]}}